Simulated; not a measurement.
{"material": "amorphous SiO₂/largely crystalline HfO₂ with an oxide layer of Pm, at 10.9×10¹⁴ cations/cm²", "family": "thinner and thicker dipole layers between amorphous silica and largely crystalline hafnia", "design": {"dopant": "Pm", "codopant": null, "share": 50, "cations": 12}, "added_cations_1e14_per_cm2": {"Pm": 10.88}, "method": "Learned potentials made this structure. NEP89 quenched the two films, and PET-MAD relaxed them, and then, with every mass set to 25 u, melted the middle of the stack at 5000 K, held it at 3200 K for 4.5 ps, cooled it to 1400 K in 9 ps and then to 100 K, and relaxed it. r²SCAN in our DFT code at 500 eV (PAW, Γ point, dipole correction) then relaxed it for up to 12 steps, towards 0.12 eV/Å. Atoms tagged 0 stayed where the potentials put them, and those tagged 2 moved as one body. The undoped stacks' and crystalline oxides' values were calculated beforehand in our DFT code, with the same PAW files. A threshold shift is the vacuum step of a blank, which is the same stack with a layer of HfO₂, less this stack's. The learned potential is poor for open 4f shells, so it melted La in place of Pm, and only the DFT relaxation tells the two apart. There Pm is trivalent, with its 4f electrons held in the core, so their levels are left out of the gap. The blank's layer has as many cations as this one. What HSE06 adds to the blank is taken from a blank with eight. No cell was tested for whether bonds still join the silica to the hafnia.", "check_against_measurements": "At this dose the method failed its check. With La, Al and Y, mean shifts from the blank were 0.37 V off, where predicting no shift gives 0.29, though the three came out in the measured order. From the stack with no layer, which wasn't the check's zero, they were 0.20 V off. The measured values were interpolated or scaled from other doses, and the other elements and quantities are unchecked at this one. No measured shift was compared for Pm.", "limits": "There is no silicon channel, gate metal or fixed charge, and the layer was put at the interface by hand. The potentials have no explicit long-range electrostatics. PET-MAD's energies favour large dipoles more than r²SCAN's do, so it probably exaggerates differences between layers. The slab's free faces can set its gap. The melt's height is fixed by an assumed volume for each oxide, which the added thickness mostly repeats.", "note": "This is one small glass. Its step scatters from glass to glass by 0.6 to 1.2 V, depending on the layer, so only the mean of many is a prediction. A state's shares are as our DFT code divides it among the atoms, and another division would give other shares.", "caution": "Some of these results are doubtful; see the notes after them.", "zero_of_the_shifts": "The blank only adds HfO₂ to HfO₂, which should shift nothing, yet its vacuum step lies 0.41 ± 0.05 V from that of the stack with no layer, for an unknown cause. So the zero of these shifts is unsure by about that much, and those from the blank were mostly more negative than the measured ones.", "threshold_shift_of_all_cells_V": {"mean": -0.833, "standard_error": 0.078, "cells": 128, "mean_from_the_stack_with_no_layer": -0.423}, "r2SCAN": {"vacuum_step_hafnia_less_silica_eV": -0.707, "slab_gap_eV": 3.809, "highest_filled_state_shares": {"Si": 0.02, "O": 0.95, "Hf": 0.01, "Pm": 0.02}, "lowest_empty_state_shares": {"Si": 0.0, "O": 0.48, "Hf": 0.27, "Pm": 0.25}, "threshold_shift_V": -0.956, "largest_force_left_eV_per_angstrom": 0.102, "dopants": {"Pm": {"effective_coordination_number": 6.03, "oxygen_bond_angstrom": 2.405, "share_of_its_oxygens_on_Si": 0.31, "share_of_its_oxygens_on_Hf": 0.64}}, "Si_O_Si_bridges": 42, "oxygens_on_one_Si": 12, "O_O_bonds": 0}, "structure_from_the_learned_potentials": {"cell_angstrom": [10.5, 10.5, 31.0], "elements": "Si O O Si O O O O O O O O O O Si O O O O Si O Si O Si O O O Si O O Si O Si Si O O O O O Si O O Si Si Si Si Si O O O O O O Si Si O O O Si Si Si Si O O O O O O Si Si O O O O O Hf O O Hf Hf O O O Hf Hf O Hf O Hf O O Hf O O O O O O O O O O Hf Hf O Hf O Hf Hf Hf O O Hf O O O O O O O O Hf O O O O O O Hf O O Hf O Hf Hf O Hf O Hf Hf Hf O O O O O Pm Pm Pm Pm O O Pm Pm O O O O O O O Pm O O O Pm O O Pm Pm Pm Pm O O", "tags": "011000001100101101111111010100100110011011101011111001101100001100000110122221121212221222111222221221211121111121112211121121211222111122212122111111111111111111111111111111", "positions_angstrom": [[5.218, 5.362, 8.157], [9.291, 7.784, 12.091], [7.97, 3.745, 9.227], [4.324, 3.213, 6.268], [1.137, 1.319, 6.084], [6.629, 0.207, 6.287], [0.399, 10.289, 8.238], [4.559, 6.758, 7.598], [2.026, 5.42, 9.606], [5.809, 2.576, 9.636], [2.836, 3.386, 5.626], [2.194, 7.564, 6.814], [0.813, 7.915, 10.012], [7.838, 1.337, 8.404], [1.519, 3.86, 9.313], [8.761, 5.895, 10.36], [4.456, 1.588, 6.397], [9.2, 9.448, 10.006], [3.544, 0.582, 10.461], [9.045, 9.326, 11.624], [5.303, 5.194, 9.783], [4.337, 9.923, 9.59], [2.618, 1.602, 12.671], [7.496, 2.626, 12.393], [0.028, 6.51, 5.666], [5.388, 8.947, 13.261], [10.154, 7.907, 7.819], [8.257, 6.547, 11.791], [5.563, 3.87, 5.392], [4.366, 4.037, 7.691], [10.301, 10.17, 14.045], [4.326, 9.26, 6.446], [7.028, 4.199, 6.094], [9.16, 4.795, 9.236], [6.789, 7.237, 11.587], [3.38, 8.829, 8.81], [7.637, 2.713, 6.302], [5.232, 9.152, 10.674], [7.517, 9.714, 11.936], [1.472, 2.885, 6.363], [2.549, 7.396, 11.847], [3.631, 7.691, 14.994], [6.22, 8.734, 11.923], [0.607, 7.782, 6.496], [1.54, 6.623, 10.809], [0.201, 0.11, 6.617], [8.014, 5.712, 14.745], [6.65, 3.919, 11.768], [10.161, 10.235, 12.381], [8.87, 9.819, 14.678], [1.575, 4.305, 19.752], [1.792, 2.91, 7.954], [9.182, 0.542, 6.306], [5.486, 3.819, 10.643], [7.405, 2.288, 9.577], [9.522, 5.233, 7.715], [7.863, 1.765, 11.03], [1.981, 2.795, 10.467], [10.381, 8.952, 9.051], [7.81, 1.194, 6.802], [5.103, 0.162, 6.838], [3.623, 8.076, 7.385], [0.795, 5.621, 11.897], [10.439, 3.906, 9.707], [5.194, 0.178, 8.446], [0.514, 9.245, 5.782], [6.644, 5.122, 7.389], [0.252, 3.848, 5.89], [9.777, 5.136, 6.128], [3.171, 1.986, 11.224], [0.259, 1.172, 14.543], [8.309, 4.967, 5.406], [1.665, 1.51, 19.023], [5.424, 8.534, 23.783], [5.425, 5.815, 23.599], [1.927, 7.069, 25.18], [1.926, 5.816, 23.599], [0.113, 4.516, 22.048], [9.96, 8.544, 20.361], [5.422, 1.814, 25.172], [9.178, 4.619, 19.685], [3.672, 0.521, 25.537], [4.257, 1.798, 20.976], [7.173, 9.652, 24.069], [0.174, 4.406, 24.086], [1.921, 3.289, 23.79], [5.482, 10.498, 21.322], [7.17, 2.961, 25.606], [8.92, 1.814, 25.174], [8.923, 3.292, 23.793], [8.73, 10.191, 19.849], [1.867, 4.148, 16.299], [9.402, 0.259, 17.097], [7.173, 8.216, 25.602], [1.917, 0.565, 23.585], [8.928, 5.82, 23.605], [8.92, 0.567, 23.586], [1.926, 8.536, 23.782], [8.289, 7.385, 20.515], [0.171, 2.96, 25.608], [5.422, 0.563, 23.584], [7.171, 9.115, 17.611], [3.673, 4.404, 24.079], [10.477, 3.101, 19.232], [3.363, 9.892, 17.607], [6.614, 7.623, 18.959], [3.675, 8.217, 25.601], [1.814, 5.425, 21.331], [8.965, 5.599, 21.359], [4.927, 6.691, 21.5], [3.871, 4.64, 21.886], [8.534, 2.39, 18.478], [5.424, 7.068, 25.181], [3.115, 6.926, 20.735], [6.442, 1.248, 16.69], [7.187, 4.6, 21.959], [7.17, 0.519, 25.541], [3.677, 5.772, 25.554], [0.029, 9.829, 21.83], [5.911, 0.33, 19.36], [5.053, 7.312, 17.57], [3.674, 9.652, 24.065], [5.247, 4.207, 16.578], [0.309, 6.839, 21.067], [7.174, 5.772, 25.559], [5.708, 3.317, 19.302], [8.924, 8.538, 23.791], [10.212, 1.982, 20.935], [8.692, 0.825, 21.54], [5.424, 3.288, 23.787], [0.182, 5.773, 25.562], [1.92, 1.814, 25.173], [5.49, 8.414, 20.595], [5.616, 3.357, 21.212], [7.687, 0.574, 18.244], [0.476, 8.57, 18.634], [0.175, 9.654, 24.067], [0.169, 0.519, 25.542], [8.926, 7.071, 25.187], [4.608, 5.996, 15.868], [7.173, 4.406, 24.084], [3.661, 9.854, 21.949], [3.671, 2.962, 25.602], [0.178, 8.217, 25.601], [5.844, 5.922, 20.005], [7.944, 6.608, 17.915], [9.202, 8.307, 16.676], [0.601, 3.232, 12.721], [1.313, 0.637, 16.935], [1.965, 0.988, 21.29], [4.007, 0.347, 14.832], [8.933, 2.895, 13.055], [4.311, 1.743, 18.382], [5.292, 9.341, 15.891], [8.222, 5.599, 13.09], [4.22, 3.219, 11.465], [8.05, 4.254, 15.497], [2.559, 5.907, 16.983], [3.429, 4.783, 14.699], [9.305, 6.616, 15.176], [2.924, 2.462, 16.436], [8.536, 1.922, 15.35], [6.943, 1.832, 21.485], [0.369, 3.18, 17.217], [0.836, 4.411, 14.627], [1.562, 6.619, 14.007], [6.645, 1.958, 13.582], [7.258, 9.82, 22.045], [2.832, 7.794, 18.464], [4.661, 2.634, 14.758], [3.149, 9.608, 13.146], [7.294, 4.385, 17.906], [6.523, 6.371, 15.098], [0.99, 9.111, 14.453]]}, "structure_after_r2SCAN": {"cell_angstrom": [10.5, 10.5, 31.0], "elements": "Si O O Si O O O O O O O O O O Si O O O O Si O Si O Si O O O Si O O Si O Si Si O O O O O Si O O Si Si Si Si Si O O O O O O Si Si O O O Si Si Si Si O O O O O O Si Si O O O O O Hf O O Hf Hf O O O Hf Hf O Hf O Hf O O Hf O O O O O O O O O O Hf Hf O Hf O Hf Hf Hf O O Hf O O O O O O O O Hf O O O O O O Hf O O Hf O Hf Hf O Hf O Hf Hf Hf O O O O O Pm Pm Pm Pm O O Pm Pm O O O O O O O Pm O O O Pm O O Pm Pm Pm Pm O O", "tags": "011000001100101101111111010100100110011011101011111001101100001100000110122221121212221222111222221221211121111121112211121121211222111122212122111111111111111111111111111111", "positions_angstrom": [[5.218, 5.362, 8.157], [9.266, 7.894, 11.974], [8.017, 3.741, 9.229], [4.324, 3.213, 6.268], [1.137, 1.319, 6.084], [6.629, 0.207, 6.287], [0.399, 10.289, 8.238], [4.559, 6.758, 7.598], [2.01, 5.559, 9.464], [5.814, 2.615, 9.577], [2.836, 3.386, 5.626], [2.194, 7.564, 6.814], [0.838, 8.01, 10.003], [7.838, 1.337, 8.404], [1.551, 3.977, 9.239], [8.741, 6.0, 10.231], [4.456, 1.588, 6.397], [9.1, 9.427, 9.866], [3.454, 0.628, 10.346], [8.982, 9.426, 11.49], [5.232, 5.174, 9.788], [4.296, 9.954, 9.571], [2.343, 1.593, 12.468], [7.57, 2.726, 12.358], [0.028, 6.51, 5.666], [5.416, 9.017, 13.262], [10.154, 7.907, 7.819], [8.253, 6.655, 11.656], [5.563, 3.87, 5.392], [4.366, 4.037, 7.691], [10.324, 10.32, 13.735], [4.326, 9.26, 6.446], [7.028, 4.199, 6.094], [9.178, 4.814, 9.233], [6.763, 7.318, 11.501], [3.38, 8.829, 8.81], [7.637, 2.713, 6.302], [5.095, 9.22, 10.744], [7.456, 9.808, 11.798], [1.472, 2.885, 6.363], [2.573, 7.458, 11.778], [3.471, 7.842, 14.636], [6.197, 8.8, 11.899], [0.607, 7.782, 6.496], [1.574, 6.702, 10.737], [0.201, 0.11, 6.617], [8.118, 5.894, 14.52], [6.673, 3.978, 11.715], [10.161, 10.374, 12.084], [8.921, 9.839, 14.311], [1.404, 4.393, 19.09], [1.792, 2.91, 7.954], [9.182, 0.542, 6.306], [5.477, 3.797, 10.648], [7.406, 2.301, 9.567], [9.522, 5.233, 7.715], [7.828, 1.786, 11.026], [2.157, 3.047, 10.406], [10.381, 8.952, 9.051], [7.81, 1.194, 6.802], [5.103, 0.162, 6.838], [3.623, 8.076, 7.385], [0.806, 5.7, 11.782], [10.487, 3.963, 9.721], [5.194, 0.178, 8.446], [0.514, 9.245, 5.782], [6.644, 5.122, 7.389], [0.252, 3.848, 5.89], [9.777, 5.136, 6.128], [3.133, 2.001, 11.166], [0.258, 1.316, 14.269], [8.309, 4.967, 5.406], [1.622, 1.561, 18.535], [5.283, 8.619, 23.185], [5.284, 5.9, 23.001], [1.786, 7.154, 24.582], [1.786, 5.901, 23.001], [-0.005, 4.602, 21.448], [9.858, 8.607, 19.75], [5.281, 1.899, 24.574], [9.051, 4.663, 19.139], [3.531, 0.606, 24.939], [4.08, 1.792, 20.462], [7.032, 9.737, 23.471], [0.034, 4.492, 23.488], [1.78, 3.374, 23.192], [5.329, 10.466, 20.785], [7.03, 3.046, 25.008], [8.78, 1.899, 24.577], [8.783, 3.377, 23.196], [8.572, 10.232, 19.249], [1.906, 4.249, 15.94], [9.33, 0.444, 16.674], [7.032, 8.301, 25.004], [1.776, 0.65, 22.987], [8.787, 5.905, 23.007], [8.78, 0.652, 22.988], [1.785, 8.621, 23.184], [8.189, 7.478, 19.986], [0.031, 3.046, 25.01], [5.281, 0.648, 22.987], [7.064, 9.297, 16.985], [3.533, 4.489, 23.481], [10.348, 3.138, 18.654], [3.248, 10.002, 17.153], [6.522, 7.826, 18.401], [3.535, 8.302, 25.003], [1.688, 5.492, 20.687], [8.838, 5.688, 20.781], [4.852, 6.612, 20.806], [3.726, 4.689, 21.28], [8.346, 2.584, 17.75], [5.284, 7.153, 24.583], [3.042, 6.909, 19.985], [6.007, 1.354, 16.369], [6.981, 4.734, 21.344], [7.03, 0.604, 24.944], [3.536, 5.858, 24.956], [-0.077, 9.888, 21.22], [5.795, 0.276, 18.867], [4.923, 7.507, 17.043], [3.534, 9.737, 23.467], [5.244, 4.492, 16.198], [0.212, 6.913, 20.445], [7.034, 5.858, 24.961], [5.564, 3.344, 18.824], [8.784, 8.624, 23.193], [10.094, 2.008, 20.327], [8.58, 0.848, 20.951], [5.284, 3.373, 23.189], [0.041, 5.858, 24.964], [1.78, 1.899, 24.575], [5.386, 8.41, 20.137], [5.473, 3.309, 20.714], [7.512, 0.713, 17.691], [0.367, 8.658, 18.016], [0.035, 9.739, 23.469], [0.028, 0.604, 24.944], [8.786, 7.156, 24.589], [4.674, 6.193, 15.341], [7.033, 4.491, 23.486], [3.465, 9.878, 21.348], [3.531, 3.047, 25.004], [0.038, 8.302, 25.003], [5.807, 6.021, 19.249], [7.857, 6.821, 17.411], [9.114, 8.553, 16.235], [0.667, 3.357, 12.475], [1.347, 0.748, 16.42], [1.821, 0.961, 20.714], [3.897, 0.541, 14.455], [9.046, 3.057, 12.873], [4.154, 1.724, 18.02], [5.116, 9.576, 15.608], [8.293, 5.646, 12.893], [4.335, 3.05, 11.562], [8.128, 4.511, 15.375], [2.221, 6.139, 16.451], [3.4, 4.856, 14.391], [9.44, 6.807, 14.849], [2.973, 2.558, 16.168], [8.873, 2.348, 15.22], [6.863, 1.883, 20.905], [0.317, 3.098, 16.653], [0.79, 4.493, 14.355], [1.428, 6.737, 13.891], [6.815, 2.143, 13.64], [7.14, 9.871, 21.46], [2.67, 7.874, 17.846], [4.761, 2.672, 14.616], [3.142, 9.587, 12.938], [7.115, 4.6, 17.576], [6.596, 6.55, 14.713], [1.044, 9.292, 14.171]]}, "notes_on_the_results": {"known_limit": "Where our DFT code holds a lanthanide's 4f shell in the core, it uses pslibrary's PAW files with an added f projector. That projector was set by agreement with VASP, so a repeat in VASP isn't wholly independent. "}, "run_times": ["melt and quench of 2 cells with the learned potential PET-MAD, 64 runs (174 atoms): 4,081 to 6,000 s each on 4 vCPUs (AMD EPYC).", "r²SCAN relaxation in our DFT code, 128 runs (174 atoms): 169 to 997 s each on 16 vCPUs (AMD EPYC, Intel Xeon).", "HSE06 single point in our DFT code, 4 runs (174 atoms): 548 to 1,548 s each on 16 vCPUs (AMD EPYC, Intel Xeon)."]}